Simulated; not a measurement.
{"subject": "Segregation of Sn in place of Rh to the Σ5 (310)[001] symmetric tilt boundary of RhAl (CsCl type)", "series": ["Guests in place of Rh at the Σ5 (310)[001] symmetric tilt boundary of RhAl (CsCl type), in which the guest changes", "Sn in place of Rh at the grain boundaries of RhAl (CsCl type), in which the boundary changes"], "method": "Plane-wave PAW r²SCAN, at a cutoff of 450 eV, with no spin–orbit coupling, zero-point energy or entropy. The periodic cell has 156 sites and one guest for every 0.84 nm² of the boundary, 8.9 Å from its images. Its size is fixed, and its second boundary, whose atoms are held, is 12.7 Å away. The learned potential PET-MAD proposed forms at the boundary from 34 starts. r²SCAN relaxed 4 of those forms, mostly the likeliest to be lowest. The perfect crystal, in a cell of 128 sites, was searched likewise. Throughout, the perfect crystal included, the guest replaces one Rh atom. It may prefer another sort of site, which isn't compared here. A guest beside a vacancy wasn't tried, and a large one may lie lower there. Relaxations ran to 0.015 eV/Å, looser than the program's default, on 5 k-points with a Gaussian smearing of 0.25 eV. Each energy is a single point on 27 k-points, at a smearing of 0.15 eV, with a search for lower electronic states, extrapolated to no smearing. In those the program solves a few k-points and interpolates to the rest, which isn't its default, and the search's trials take a coarser mesh. The other cells' meshes are about as dense. The other methods are such single points on r²SCAN's lowest structures, scaled to their own volume of RhAl: PBEsol (360 eV, lengths × 0.9977) and RPBE (360 eV, lengths × 1.0142). Neighbours are an element's atoms up to 1.25 times as far as its nearest. A Bader charge is left out where the program warned that the basins are ill-defined. A segregation energy is a form's energy less that of the guest's lowest form in the perfect crystal, so a negative one means that the boundary binds it. Whether the guest would dissolve or precipitate isn't tested.", "known_errors": "In our tests on 6 cases in conducting compounds, twice the area moved the lowest segregation energy by 0.03 eV on average (3% of the mean size, and at most 0.05 eV), and the change in the work of separation by 0.02 eV on average (2% of the mean size, and at most 0.03 eV). Harder searches on other potentials found a form over 0.05 eV lower, in the bulk or at the boundary, in 1 of 20 random cases, and on the faces in 1 of 20. The wider cells were of NiAl, RuAl and TiN, the searches were in those, ZrN and TaN, and neither had a silicide or an antisite.", "lab_check": "Too few measurements could be compared to pass or fail our segregation energies in conducting compounds. Against the only one, a loosely measured free energy in NiAl, r²SCAN bound the guest too strongly, by 438% of the measured size.", "clean_boundary": {"method": "r²SCAN", "crystal": "CsCl type", "sigma": 5, "disorientation_deg": 36.87, "energy_J_m2": 1.503, "excess_volume_A": 0.47, "work_of_separation_J_m2": 3.5, "roomiest_hole_radius_A": 2.24, "roomiest_hole_radius_in_the_bulk_A": 1.67, "repeat_in_coincidence_cells": 1, "found_by": "A search of 1,000 trials on interatomic potentials, ranked by the learned PET-MAD, varied the grains' slide, the boundary's number of atoms and its repeat, at the crystal's composition. r²SCAN relaxed the lowest candidates, and this is the lowest of those that ended soundly, or the simplest that ties with it."}, "in_the_perfect_crystal": [{"form": "in place of Rh", "r²SCAN": {"site_without_the_guest": {"neighbours": "8 Al at a mean 2.58 Å and 6 Rh at a mean 2.98 Å", "Voronoi_volume_A3": 13.2}, "guest_to_neighbours_A": {"Al": [2.72, 2.72, 2.72, 2.72, 2.72, 2.72, 2.72, 2.72], "Rh": [2.95, 2.95, 2.95, 2.95, 2.95, 2.96]}, "guest_Voronoi_volume_A3": 14.7, "largest_move_of_the_host_A": 0.14, "guest_Bader_charge_e": -0.67}}], "at_the_boundary": [{"form": "in place of Rh, 1.3 Å from the plane", "such_places_per_nm2": 7.13, "r²SCAN": {"site_without_the_guest": {"neighbours": "6 Al at a mean 2.56 Å and 5 Rh at a mean 2.87 Å", "Voronoi_volume_A3": 14.3}, "guest_to_neighbours_A": {"Rh": [2.49, 2.9, 2.9, 2.9, 2.96], "Al": [2.75, 2.75, 2.77, 2.77, 2.9, 2.9]}, "guest_Voronoi_volume_A3": 16.5, "largest_move_of_the_host_A": 0.26, "segregation_energy_eV": -2.96}}, {"form": "in place of Rh, on the plane (the roomiest site)", "such_places_per_nm2": 3.56, "r²SCAN": {"site_without_the_guest": {"neighbours": "8 Al at a mean 2.66 Å and 6 Rh at a mean 3.14 Å", "Voronoi_volume_A3": 15.0}, "guest_off_that_site_A": 0.63, "guest_to_neighbours_A": {"Rh": [2.71, 2.72, 2.91, 2.91], "Al": [2.77, 2.77, 2.77, 2.77, 3.1, 3.1, 3.1, 3.1]}, "guest_Voronoi_volume_A3": 17.3, "largest_move_of_the_host_A": 0.3, "guest_Bader_charge_e": -0.15, "segregation_energy_eV": -2.64}}, {"form": "in place of Rh, 2.1 Å from the plane", "such_places_per_nm2": 7.13, "r²SCAN": {"site_without_the_guest": {"neighbours": "8 Al at a mean 2.61 Å and 5 Rh at a mean 2.98 Å", "Voronoi_volume_A3": 13.9}, "guest_to_neighbours_A": {"Rh": [2.68, 2.91, 2.91, 3.14, 3.17], "Al": [2.75, 2.75, 2.81, 2.81, 2.86, 2.86, 2.86, 2.86]}, "guest_Voronoi_volume_A3": 16.5, "largest_move_of_the_host_A": 0.3, "segregation_energy_eV": -1.54}}, {"form": "in place of Rh, 3.1 Å from the plane (the tightest site)", "such_places_per_nm2": 7.13, "r²SCAN": {"site_without_the_guest": {"neighbours": "8 Al at a mean 2.58 Å and 6 Rh at a mean 3.01 Å", "Voronoi_volume_A3": 13.3}, "guest_to_neighbours_A": {"Al": [2.7, 2.71, 2.71, 2.71, 2.8, 2.8, 2.81, 2.81], "Rh": [2.78, 2.91, 2.91, 2.94, 3.09, 3.31]}, "guest_Voronoi_volume_A3": 15.2, "largest_move_of_the_host_A": 0.27, "segregation_energy_eV": -0.68}}], "lowest_form": {"segregation_energy_eV": {"r²SCAN": -2.96, "PBEsol": -2.81, "RPBE": -2.65}, "agreement": "The methods agree on the sign. In r²SCAN, PBEsol and RPBE the boundary binds the guest. They span 0.31 eV, or 10% of the largest."}, "cohesion": {"method": "The cell is parted at a weak cut, though not the weakest, by 13 Å of vacuum, with a dipole correction, and relaxed. The change in the work of separation is the guest's energy on the faces less that in its lowest form at the boundary (Rice and Wang's measure), so a positive one strengthens it and a negative one embrittles it. This is ideal brittle parting, with no plasticity, and it matters only as far as the guest gathers there. r²SCAN relaxed 2 of the potential's forms on the faces.", "lab_check": "Too few measurements could be compared to pass or fail our changes to cohesion in conducting compounds. r²SCAN had the right sign for 0 of 2 guests that mechanical tests find to strengthen NiAl's boundaries, or for 2 of 2 with the guest left where the cut finds it. No other compound was checked.", "with_the_guest_in_its_lowest_form_on_or_just_under_either_face": {"form": "0.4 Å beneath the outermost plane of a face that ends in Al, though open to the vacuum, with one Rh site left empty on the other face", "r²SCAN": {"site_without_the_guest": {"neighbours": "4 Al at a mean 2.46 Å and 3 Rh at a mean 2.92 Å"}, "guest_to_neighbours_A": {"Rh": [2.72, 2.72, 2.76, 2.77], "Al": [2.98, 3.13, 3.25]}, "largest_move_of_the_host_A": 0.12, "guest_Bader_charge_e": 0.34, "change_in_work_function_eV": -0.1, "segregation_energy_eV": -5.93}, "change_in_work_of_separation_eV_per_guest": {"r²SCAN": -2.97, "PBEsol": -3.01, "RPBE": -2.6}, "at_this_coverage": {"r²SCAN": {"J_m2": -0.57, "percent_of_the_clean_work": -16.2}}, "agreement": "The methods agree on the sign. In r²SCAN, PBEsol and RPBE it lowers the work of this parting, which may not be the easiest. They span 0.41 eV, or 14% of the largest."}, "with_the_guest_left_where_that_cut_finds_it": "the same form"}, "structure": {"about": "The lowest form at the boundary, relaxed in r²SCAN, in Å, from the guest outwards. The boundary is normal to z.", "cell": [[8.936, 0.0, 0.0], [0.0, 9.419, 0.0], [0.0, 0.0, 25.427]], "atoms": "Sn 0.00 0.00 0.00; Rh 0.00 0.14 2.49; Al -1.62 -2.02 -0.91; Al 1.62 -2.02 -0.91; Al -1.58 0.99 -2.06; Al 1.58 0.99 -2.06; Rh -2.89 0.03 -0.20; Rh 2.89 0.03 -0.20; Rh 0.00 2.74 -0.95; Al -1.57 2.09 1.25; Al 1.57 2.09 1.25; Rh 0.00 -0.94 -2.80; Rh 0.00 -2.95 1.09; Rh -2.96 0.14 2.42; Rh 2.97 0.14 2.42; Al -1.50 -1.81 3.08; Al 1.50 -1.81 3.08; Rh -2.98 2.82 -0.94; Rh 2.98 2.82 -0.94; Rh 0.00 -3.74 -1.94; Rh 0.00 1.86 -3.85; Rh -2.98 -0.98 -2.91; Rh 2.98 -0.98 -2.91; Rh -2.98 -2.94 1.13; Rh 2.98 -2.94 1.13; Rh 0.00 2.93 3.25; Al -1.51 1.02 4.23; Al 1.51 1.02 4.23; Al -4.47 -1.85 -0.81; Al -1.49 3.73 -2.86; Al 1.49 3.73 -2.86; Al -1.49 4.70 -0.17; Al 1.49 4.70 -0.17; Al -4.47 0.91 -1.92; Al -4.47 1.89 1.14; Al -1.48 -0.04 -4.77; Al 1.49 -0.04 -4.77; Al 1.49 -2.83 -3.84; Al -1.49 -2.83 -3.84; Rh -3.00 -3.79 -1.98; Rh 3.00 -3.79 -1.98; Rh 0.00 -0.91 5.16; Rh -3.00 1.87 -3.87; Rh 3.00 1.87 -3.87; Rh -2.99 2.92 3.26; Rh 2.99 2.92 3.26; Al -1.50 -4.61 2.45; Al 1.50 -4.61 2.45; Rh 0.00 -3.65 4.20; Al -4.47 -1.78 3.05; Rh -2.98 -0.91 5.16; Rh 2.98 -0.91 5.16; Rh 0.00 -1.91 -5.72; Al -4.46 0.99 4.20; Rh -2.98 -3.65 4.21; Rh 2.98 -3.66 4.21; Rh 0.00 1.93 6.10; Al -4.47 3.70 -2.87; Al 4.47 -4.69 -0.16; Al -4.47 -0.04 -4.78; Al -4.47 -2.84 -3.85; Al -1.49 2.81 -5.74; Al 1.49 2.81 -5.74; Al -1.49 3.82 5.13; Al 1.49 3.82 5.13; Rh 0.00 4.69 -4.74; Rh 0.00 0.91 -6.64; Rh -2.97 -1.92 -5.74; Rh 2.97 -1.92 -5.74; Al -1.49 -2.76 6.09; Al 1.49 -2.76 6.09; Al -4.46 -4.62 2.45; Rh -2.98 1.93 6.11; Rh 2.99 1.93 6.11; Al -1.49 0.02 7.01; Al 1.49 0.02 7.01; Rh -2.98 4.68 -4.76; Rh 2.98 4.68 -4.76; Rh -2.98 0.91 -6.65; Rh 2.98 0.91 -6.65; Al -4.47 3.82 5.14; Al -1.49 -3.82 -6.65; Al 1.49 -3.82 -6.65; Al -4.47 2.82 -5.76; Al -1.49 -0.96 -7.63; Al 1.49 -0.96 -7.63; Al -4.47 -2.76 6.09; Rh 0.00 -1.87 7.99; Al -4.47 0.02 7.01; Rh 0.00 -4.67 7.01; Rh 0.00 3.75 -7.58; Al -1.49 2.86 7.98; Al 1.49 2.85 7.98; Rh -2.98 -1.87 7.99; Rh 2.98 -1.87 7.99; Al -1.49 1.85 -8.54; Al 1.49 1.85 -8.54; Al -4.47 -3.82 -6.66; Al -4.47 -0.96 -7.63; Rh -2.98 -4.67 7.01; Rh 2.98 -4.67 7.01; Rh 0.00 0.95 8.89; Rh -2.98 3.75 -7.58; Rh 2.98 3.75 -7.58; Rh 0.00 -2.91 -8.54; Rh -2.98 0.95 8.89; Rh 2.98 0.95 8.89; Rh -2.98 -2.91 -8.54; Rh 2.98 -2.91 -8.54; Rh 0.00 -0.05 -9.51; Al -4.47 2.86 7.99; Al -1.49 -3.78 8.90; Al 1.49 -3.78 8.90; Al -4.47 1.85 -8.55; Rh -2.98 -0.05 -9.52; Rh 2.98 -0.05 -9.52; Al -1.49 -0.93 9.88; Al 1.49 -0.93 9.88; Rh 0.00 3.78 9.83; Al -1.49 -1.93 -10.29; Al 1.49 -1.93 -10.29; Al -4.47 -3.78 8.90; Rh 0.00 2.74 -10.30; Al -1.49 4.65 -9.65; Al 1.49 4.65 -9.65; Al -4.47 -0.93 9.88; Rh -2.98 3.78 9.83; Rh 2.98 3.78 9.83; Al -1.49 1.87 10.79; Al 1.49 1.87 10.79; Rh -2.98 2.74 -10.30; Rh 2.98 2.74 -10.30; Rh 0.00 -2.89 10.78; Al -4.47 -1.93 -10.29; Rh -2.98 -2.89 10.79; Rh 2.98 -2.89 10.79; Al -4.47 4.65 -9.65; Al -1.49 0.92 -11.59; Al 1.49 0.92 -11.59; Rh 0.00 -0.04 11.77; Al -4.47 1.87 10.79; Rh -2.98 -0.04 11.77; Rh 2.98 -0.04 11.77; Rh 0.00 -3.65 -11.59; Al -4.47 0.92 -11.59; Rh -2.98 -3.65 -11.59; Rh 2.98 -3.65 -11.59; Al -1.49 -1.93 12.53; Al 1.49 -1.93 12.53; Rh 0.00 2.74 12.54; Al -1.49 4.65 11.90; Al 1.49 4.65 11.90; Rh -2.98 2.74 12.54; Rh 2.98 2.74 12.54; Al -4.47 -1.93 12.53; Al -4.47 4.65 11.90"}, "run_times": ["relaxations with the learned potential PET-MAD, which propose the guest's sites, 3 runs (128 to 156 atoms): 68 to 187 s each on 16 vCPUs (AMD EPYC).", "r²SCAN relaxation, 8 runs (128 to 156 atoms): 104 to 386 s each on 8 vCPUs (AMD EPYC, Intel Xeon).", "r²SCAN single point, with a search for lower electronic states, in the DFT code (128 atoms): 32 s on one H100.", "r²SCAN single point, with a search for lower electronic states, in the DFT code, 7 runs (128 to 156 atoms): 398 to 1,532 s each on 16 vCPUs (AMD EPYC, AMD EPYC 9755, Intel Xeon).", "PBEsol stresses of the perfect crystal, for its lattice, in the DFT code (2 atoms): 10 s on 16 vCPUs (AMD EPYC).", "PBEsol single point, with a search for lower electronic states, in the DFT code, 3 runs (128 to 156 atoms): 84 to 662 s each on 16 vCPUs (Intel Xeon).", "PBEsol single point, with a search for lower electronic states, in the DFT code (128 atoms): 21 s on one H100.", "RPBE stresses of the perfect crystal, for its lattice, in the DFT code (2 atoms): 8 s on 16 vCPUs (AMD EPYC).", "RPBE single point, with a search for lower electronic states, in the DFT code, 3 runs (128 to 156 atoms): 69 to 522 s each on 16 vCPUs (AMD EPYC, Intel Xeon).", "RPBE single point, with a search for lower electronic states, in the DFT code, 3 runs (128 to 156 atoms): 17 to 36 s each on one H200.", "PBEsol single point, with a search for lower electronic states, in the DFT code, 2 runs (156 atoms): 23 to 37 s each on one H200.", "r²SCAN relaxation (156 atoms): 18 s on one H200.", "r²SCAN relaxation, 3 runs (156 atoms): 215 to 299 s each on 16 vCPUs (AMD EPYC).", "r²SCAN single point, with a search for lower electronic states, in the DFT code (156 atoms): 58 s on one H200."]}